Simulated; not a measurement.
{"formula": "K2Al(SO4)F3", "space_group": "Pbcn", "property": "elastic stiffness", "method": {"name": "r²SCAN, from the stresses under strains of about 1% with the atoms relaxed, at 0 K", "program": "dft", "known_error": "In our tests of r²SCAN on semiconductors and insulators without moments, the bulk modulus was typically 6% from the measured one (167 crystals), and the shear modulus 4%, mostly too high (57)."}, "notes": ["The constants are the independent ones, in Voigt's notation, with x along a and y in the plane of a and b.", "The first three moduli are a polycrystal's, as Hill's means of Reuss's and Voigt's bounds, and they give the sound speeds and the Debye temperature. The hydrostatic bulk modulus is a single crystal's, in the limit of zero pressure. The minimum conductivity is Cahill's estimate of what vibrations alone would carry in the same solid fully disordered, at high temperature, and isn't the crystal's.", "An elastically stable crystal can still have unstable vibrations.", "The remaining notes are on the crystal's structure and ground state.", "The gap in r²SCAN is typically 20 to 30% too narrow, by our tests."], "values": {"bulk_modulus_GPa": 37.1, "shear_modulus_GPa": 20.7, "young_modulus_GPa": 52.3, "poisson_ratio": 0.27, "elastically_stable": true, "elastic_constants_GPa": {"C11": 58.9, "C12": 27.8, "C13": 16.0, "C22": 60.0, "C23": 14.7, "C33": 102, "C44": 17.1, "C55": 18.6, "C66": 18.8}, "density_g_per_cm3": 2.77, "hydrostatic_bulk_modulus_GPa": 36.6, "bulk_modulus_bounds_GPa": [36.6, 37.5], "shear_modulus_bounds_GPa": [19.6, 21.7], "universal_anisotropy_index": 0.57, "bulk_over_shear_modulus": 1.8, "young_moduli_along_x_y_z_GPa": [45.2, 46.4, 96.6], "linear_compressibilities_along_x_y_z_per_TPa": [10.3, 10.2, 6.71], "longitudinal_sound_speed_km_per_s": 4.83, "transverse_sound_speed_km_per_s": 2.73, "mean_sound_speed_km_per_s": 3.04, "debye_temperature_K": 375, "minimum_lattice_thermal_conductivity_W_per_m_K": 0.98}, "structure": {"cell": {"a": 10.84, "b": 8.343, "c": 6.842}, "sites": [["K", "8d", 0.1971, 0.3214, 0.1989], ["Al", "4a", 0, 0, 0], ["S", "4c", 0, 0.69, 0.25], ["O", "8d", 0.0538, 0.2033, 0.5938], ["O", "8d", 0.1004, 0.405, 0.8309], ["F", "4c", 0, 0.0852, 0.25], ["F", "8d", 0.1565, 0.0543, 0.9764]], "relaxed_in": "r²SCAN", "starting_structure": "a measured one from the Crystallography Open Database"}, "ground_state": {"method": "r²SCAN", "program": "dft", "energy_above_hull_meV_per_atom": 0, "magnetic_order": "none"}, "run_times": {"this_property": ["r²SCAN relaxation in a fixed cell for the elastic constants, 7 runs (44 atoms, 36 k-points): from 20 s (2 steps) to 52 s (6 steps) on 16 vCPUs (AMD EPYC), summing to 4.5 min."]}}